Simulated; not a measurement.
{"formula": "SrAu2GeSe4", "space_group": "I222", "property": "Seebeck coefficient against doping and temperature", "of": {"carriers": "holes"}, "method": {"name": "Boltzmann equation at a constant relaxation time, on r²SCAN's bands with spin–orbit coupling and without rVV10", "program": "The DFT code and BoltzTraP2 26.3.1", "known_error": "In our tests on 18 doped crystals with gaps under 1 eV in r²SCAN, it missed 76 measured coefficients by 24 μV/K in the median, and nine in ten by under 100."}, "notes": ["BoltzTraP2 interpolated the bands from 143 k-points that symmetry leaves distinct, and misses further points near the edges by about 1 meV.", "Each mass is that of one parabolic band with as many holes and the same conductivity or Seebeck coefficient. Those are of the holes alone, and count the undoped crystal's own among them.", "The values without an axis are for grains of all orientations side by side.", "While one sign of carrier conducts, the coefficient depends on how the relaxation time changes with energy, and not on its length. The second set of values has scattering in proportion to the density of states, which in doped crystals missed measurements by more, nearly always falling short, and sometimes had the wrong sign.", "The highest power factor is sought among the dopings of 10¹⁷ to 10²¹ per cm³ that give the coefficient the carriers' own sign, and leave the Fermi level within 0.5 eV of the gap.", "Doping only moves the Fermi level in the static crystal's bands, which is crude at 10²¹ per cm³. Phonon drag and polarons are left out, and whether the crystal can be so doped or so heated isn't calculated."], "caution": "Some of these results are doubtful; see the notes after them.", "values": {"net_doping_per_cm3": [1e+18, 1e+19, 1e+20, 1e+21], "seebeck_coefficient_microvolt_per_K": {"300 K": [439, 244, 83, 15], "600 K": [521, 326, 143, 30], "900 K": [278, 368, 186, 45]}, "seebeck_coefficient_with_scattering_by_density_of_states_microvolt_per_K": {"300 K": [395, 204, 56, -5], "600 K": [476, 282, 104, -10], "900 K": [255, 321, 140, -8]}, "seebeck_coefficient_by_axis_microvolt_per_K": {"a": {"300 K": [460, 266, 100, 23], "600 K": [545, 355, 169, 47], "900 K": [38, 390, 215, 69]}, "b": {"300 K": [433, 239, 78, 15], "600 K": [513, 318, 136, 30], "900 K": [244, 359, 177, 47]}, "c": {"300 K": [439, 244, 82, 12], "600 K": [520, 325, 141, 22], "900 K": [388, 368, 182, 33]}}, "conductivity_over_relaxation_time_1e18_per_ohm_m_s": {"300 K": [0.052, 0.52, 5.1, 34], "600 K": [0.051, 0.51, 4.9, 32], "900 K": [0.084, 0.48, 4.6, 30]}, "conductivity_over_relaxation_time_by_axis_1e18_per_ohm_m_s": {"a": {"300 K": [0.015, 0.15, 1.9, 22], "600 K": [0.018, 0.18, 2.0, 22], "900 K": [0.047, 0.2, 2.1, 20]}, "b": {"300 K": [0.054, 0.53, 4.9, 27], "600 K": [0.049, 0.49, 4.5, 26], "900 K": [0.081, 0.45, 4.2, 25]}, "c": {"300 K": [0.088, 0.89, 8.6, 52], "600 K": [0.086, 0.85, 8.2, 50], "900 K": [0.13, 0.8, 7.6, 46]}}, "undoped_seebeck_coefficient_microvolt_per_K": {"600 K": -33, "900 K": -19}, "undoped_seebeck_coefficient_with_scattering_by_density_of_states_microvolt_per_K": {"600 K": -85, "900 K": -4}, "undoped_seebeck_coefficient_by_axis_microvolt_per_K": {"a": {"600 K": -422, "900 K": -293}, "b": {"600 K": -89, "900 K": -59}, "c": {"600 K": 234, "900 K": 175}}, "undoped_conductivity_over_relaxation_time_1e18_per_ohm_m_s": {"600 K": 0.0038, "900 K": 0.07}, "undoped_conductivity_over_relaxation_time_by_axis_1e18_per_ohm_m_s": {"a": {"600 K": 0.0027, "900 K": 0.052}, "b": {"600 K": 0.004, "900 K": 0.07}, "c": {"600 K": 0.0048, "900 K": 0.087}}, "undoped_carriers_of_each_sign_per_cm3": {"600 K": 3.6e+16, "900 K": 7.1e+17}, "fermi_level_below_the_valence_band_top_eV": {"300 K": [-0.07, 0.0, 0.11, 0.5], "600 K": [-0.19, -0.07, 0.1, 0.48], "900 K": [-0.31, -0.15, 0.06, 0.46]}, "conductivity_mass_in_electron_masses": {"300 K": [0.54, 0.54, 0.55, 0.83], "600 K": [0.55, 0.56, 0.57, 0.87], "900 K": [0.59, 0.59, 0.61, 0.93]}, "seebeck_mass_in_electron_masses": {"300 K": [0.65, 0.65, 0.62, 0.5], "600 K": [0.63, 0.63, 0.62, 0.5], "900 K": [0.62, 0.61, 0.61, 0.5]}, "highest_power_factor_over_relaxation_time_1e10_W_per_m_K2_s": {"300 K": 4.0, "600 K": 10, "900 K": 16}, "doping_at_that_power_factor_per_cm3": {"300 K": 4e+19, "600 K": 1e+20, "900 K": 2e+20}, "seebeck_coefficient_at_that_power_factor_microvolt_per_K": {"300 K": 139, "600 K": 146, "900 K": 154}, "gap_of_these_bands_eV": 0.71}, "structure": {"cell": {"a": 6.666, "b": 7.751, "c": 8.175}, "sites": [["Sr", "2a", 0, 0, 0], ["Au", "4h", 0.5, 0.3103, 0], ["Ge", "2d", 0, 0.5, 0], ["Se", "8k", 0.2009, 0.3219, 0.1726]], "relaxed_in": "r²SCAN+rVV10", "starting_structure": "a calculated one, made by putting other elements into a structure from the Materials Project or the Crystallography Open Database and relaxing it with the learned potential PET-OMat"}, "ground_state": {"method": "r²SCAN+rVV10", "program": "dft", "energy_above_hull_meV_per_atom": 33, "magnetic_order": "none"}, "notes_on_the_results": {"notes": ["The undoped crystal's own electrons and holes change the coefficient by 10 μV/K or more up to 10¹⁸ per cm³ at 900 K, and the second set's often at heavier doping and lower temperature too. Those values hang on the gap, and on giving electrons and holes the same relaxation time. r²SCAN usually makes a gap too narrow. HSE06 gives these bands a gap of 1.11 eV.", "The bands have a gap of 0.71 eV, against a gap of 0.74 eV without spin–orbit coupling.", "Within 0.3 eV of their top, the valence bands have maxima at the zone-boundary point k = (0, 0, 1) (one valley). Here k is in the reciprocal axes of the conventional cell. Valleys with a barrier of under 15 meV between them count as one.", "The undoped values hang on the gap, and the coefficient above all on the assumption that electrons and holes have the same relaxation time. At 600 K they hold only for a perfect crystal, since a real one's defects can outnumber so few carriers. At 300 K the gap is too wide for the sums to give them.", "The remaining notes are on the crystal's structure and ground state.", "At its size, the gap in r²SCAN+rVV10 is typically 20 to 40% too narrow, by our tests, and can be under half the real one."]}, "run_times": {"this_property": ["r²SCAN single point, 2 runs (8 atoms): 9 s (45 k-points) and 16 s (192 k-points) on 4 vCPUs (AMD EPYC).", "r²SCAN single point with band energies, 2 runs (8 atoms, 108 k-points): 14 s (bands at 4 k-points) and 32 s (bands at 95 k-points) on 4 vCPUs (AMD EPYC).", "r²SCAN+SOC single point with band energies, 3 runs (8 atoms, 96 k-points): from 19 s (bands at 65 k-points) to 29 s (bands at 38 k-points) on 16 vCPUs, summing to 70 s.", "BoltzTraP2, band interpolation and Boltzmann transport (8 atoms, 8 bands, 143 irreducible k-points): 5 s on 4 vCPUs (Intel Xeon).", "BoltzTraP2, band interpolation and search for valleys (8 atoms, 8 bands, 143 irreducible k-points): 2 s on 4 vCPUs (Intel Xeon).", "Together these used 24 vCPU-minutes."]}}